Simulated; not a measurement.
{"title": "Diffusion of Ga through Al, by vacancies", "series": ["Ga in elemental metals, on the host's site", "Guests in Al, on the host's site"], "method": "Plane-wave PAW DFT in our DFT code, in a neutral periodic cell of the ideal crystal, of fixed size, at 0 K, with no zero-point energy or spin–orbit coupling. The learned potential PET-MAD-S 1.6 proposed starting structures, and gives none of the values. r²SCAN relaxed them with quicker settings: a 2×2×2 k-mesh, a smearing of 0.2 eV, coarser grids, larger cores for a host's late metals, and plane waves that fade out around 390 eV. r²SCAN's energies are single points at those structures, on a 9×9×9 mesh (interpolated from a coarser one) with that cutoff at 390 eV and a search for lower electronic and magnetic states, and are extrapolated from a smearing of 0.1 eV to none. PBEsol, RPBE and optB86b-vdW gave single points on the coarse mesh, with spin only where r²SCAN has moments and with those structures stretched to each one's own lattice, and take r²SCAN's correction for the mesh.", "search": "The potential found 3 forms and tried 19 paths between them. r²SCAN then made 4 relaxations, screened the saddles that could matter by single points, and made 4 climbing-image elastic bands, from bent starts. No saddle's vibrations were calculated. The search allows one vacancy, within 5.1 Å of the guest, and at most one host atom on a wrong site, so it leaves out clusters of vacancies. This is diffusion through the perfect lattice, while in a real film grain boundaries are often much faster.", "definitions": "The migration barrier is the highest saddle of the lowest path found on which the guest can travel without end, over the defect's lowest form. The pair has to travel as a whole, so the vacancy must also get round the guest, or leave it and come back. A binding energy is positive where the two attract. The activation energies are the highest saddle over the lone guest on its site, with and without the cost of making the vacancy, and hold at low temperature while few guests are paired. But where a vacancy costs less than the binding energy, most guests on these sites are paired in equilibrium, so the one with equilibrium vacancies counts from the pair, and equals the migration barrier. Clusters aren't allowed for. A guest that prefers another sort of site has to pay that difference too. A removed host atom joins the host. A relaxation volume is by how much the defect would swell a free crystal, and directions are on the conventional cell's three axes.", "known_errors": "Against measurements, the main method's activation energies were 7% off on average (0.23 eV, and at worst 32% too low, for Pt in Pt) for self-diffusion in 9 metals, and 6% off on average (0.22 eV, and at worst 17% too high, for Al in Zr) for 14 solutes in Ni, W, Ti and Zr. Differences between guests in one host were off by 0.28 eV, which is 74% of their mean size, and 10 of the 11 over 0.3 eV had the right sign. That misses our mark for the differences. The barrier wasn't checked apart from the other terms. In tests, a final mesh 1.6 times as dense moved 9 barriers by 0.01 eV on average (0.4% of their size, and 0.03 eV at most), and 21 vacancies' formation energies by 0.03 eV on average (1.4% of their size, and 0.13 eV at most). Cells of twice the size moved 14 barriers by 0.09 eV on average (3.0% of their size, and 0.39 eV at most), and 12 vacancies' formation energies by 0.07 eV on average (2.3% of their size, and 0.29 eV at most). VASP in our DFT code's place moved 7 barriers by 0.01 eV on average (0.3% of their size, and 0.02 eV at most), and 4 vacancies' formation energies by 0.01 eV on average (0.3% of their size, and 0.02 eV at most). The search can miss a lower path or form. Of 53 routes that a test searched again, twice as hard and with other potentials, 4 ended with a saddle or a resting form over 0.1 eV lower, and 2 with one that much higher, by up to 23% of the barrier. Binding energies are less sure in proportion. The denser mesh moved 7 of them by 0.03 eV on average (9% of their size, and 0.06 eV at most), and the larger cells moved 10 by 0.04 eV (10%, and 0.14 eV at most).", "host": {"name": "Al", "structure": "face-centred cubic", "space_group": "Fm-3m (225)", "r²SCAN lattice constants, Å": [3.995, 3.995, 3.995], "r²SCAN bulk modulus, GPa": 91, "supercell": "108 sites, at least 11.98 Å from their images"}, "values": {"migration barrier, eV": {"r²SCAN": 0.78, "PBEsol": 0.64, "RPBE": 0.61, "optB86b-vdW": 0.57}, "vacancy's formation energy, eV": {"r²SCAN": 0.73, "PBEsol": 0.69, "RPBE": 0.55, "optB86b-vdW": 0.52}, "activation energy with equilibrium vacancies, eV": {"r²SCAN": 1.42, "PBEsol": 1.26, "RPBE": 1.08, "optB86b-vdW": 1.02}, "binding energy of the lowest pair, eV": {"r²SCAN": 0.1, "PBEsol": 0.07, "RPBE": 0.08, "optB86b-vdW": 0.07}, "activation energy at a fixed concentration of vacancies, eV": {"r²SCAN": 0.68, "PBEsol": 0.57, "RPBE": 0.54, "optB86b-vdW": 0.5}, "r²SCAN binding energy of a pair 4.89 Å apart, eV": 0.01, "the path's highest hop that moves the guest": {"in which": "the guest moves 2.69 Å", "its top over the lowest pair, eV": {"r²SCAN": 0.45, "PBEsol": 0.4, "RPBE": 0.35, "optB86b-vdW": 0.32}}, "directions": "That barrier is for travel in all three dimensions.", "agreement": "r²SCAN, PBEsol, RPBE and optB86b-vdW put the migration barrier from 0.57 to 0.78 eV, a spread of 27% of r²SCAN's value."}, "rates": {"about": "Each is log₁₀ of a rate in s⁻¹, as ν exp(−E/kT) with that functional's energy. ν is 4.4 THz, the frequency in a sine-shaped well of the limiting hop's r²SCAN height, length and mass. That leaves out the entropy and the number of equivalent hops, which can add two or more decades, and an error of 0.1 eV is 0.75 decades at 400 °C.", "one pair's passages over the highest saddle": {"100 °C": {"r²SCAN": 2.1, "PBEsol": 4.0, "RPBE": 4.3, "optB86b-vdW": 5.0}, "400 °C": {"r²SCAN": 6.8, "PBEsol": 7.9, "RPBE": 8.0, "optB86b-vdW": 8.4}, "800 °C": {"r²SCAN": 9.0, "PBEsol": 9.7, "RPBE": 9.8, "optB86b-vdW": 10.0}}, "one guest atom's, with equilibrium vacancies": {"100 °C": {"r²SCAN": -6.5, "PBEsol": -4.4, "RPBE": -2.0, "optB86b-vdW": -1.2}, "400 °C": {"r²SCAN": 2.0, "PBEsol": 3.2, "RPBE": 4.5, "optB86b-vdW": 5.0}, "800 °C": {"r²SCAN": 6.0, "PBEsol": 6.7, "RPBE": 7.6, "optB86b-vdW": 7.8}}}, "the lowest form, in r²SCAN": {"form": "The guest is on a site of Al, 0.07 Å from its centre. Empty site: Al (2.8 Å from the guest).", "guest's nearest atoms' distances, Å": {"Al": [2.79, 2.79, 2.79, 2.79, 2.84, 2.84, 2.87, 2.87, 2.87, 2.87, 2.88]}, "guest's moment, μB": 0.0, "relaxation volume, Å³": -3.5, "atoms around the guest (x y z from it, Å)": "Al 1.96 -1.98 -0.03; Al -0.03 1.98 1.96; Al 1.96 1.98 -0.03; Al -0.03 -1.98 1.96; Al -2.05 0.00 1.96; Al 1.96 0.00 -2.05; Al -0.05 -2.00 -2.05; Al -2.05 -2.00 -0.05; Al -0.05 2.00 -2.05; Al -2.05 2.00 -0.05; Al -2.04 0.00 -2.04"}, "the highest saddle, in r²SCAN": {"on a hop in which": "an atom of Al moves 2.76 Å", "that atom's nearest atoms' distances, Å": {"Al": [2.58, 2.59, 2.59, 2.59, 3.05, 3.07, 3.07, 3.09]}, "guest's nearest atoms' distances, Å": {"Al": [2.78, 2.79, 2.8, 2.82, 2.84, 2.85, 2.85, 2.85, 2.86, 2.86, 2.88]}, "guest's moment, μB": 0.0, "relaxation volume, Å³": 0.3, "atoms around the guest (x y z from it, Å)": "Al -0.02 -1.97 1.96; Al 1.98 1.96 0.04; Al 1.98 -1.98 -0.03; Al -0.17 2.04 1.94; Al 1.98 0.01 -2.03; Al -2.07 0.00 1.96; Al -2.03 -2.00 -0.04; Al -2.01 0.01 -2.03; Al -0.02 -2.00 -2.04; Al -0.01 2.01 -2.03; Al -2.05 2.02 -0.06"}, "path": {"about": "Energies here are r²SCAN's with the quicker settings, over form A, which is the lowest with the final ones. These hops can be repeated without end, and each round advances the guest by 1.41 Å along [0 1 -1] on average.", "forms": {"A": {"energy, eV": 0.0, "form": "The guest is on a site of Al, 0.07 Å from its centre. Empty site: Al (2.8 Å from the guest)."}, "B": {"energy, eV": 0.09, "form": "The guest is on a site of Al, 0.01 Å from its centre. Empty site: Al (4.9 Å from the guest)."}}, "hops": [{"from": "A", "to": "B", "in which": "an atom of Al moves 2.76 Å", "top, eV": 0.81}, {"from": "B", "to": "A", "in which": "an atom of Al moves 2.76 Å", "top, eV": 0.81}, {"from": "A", "to": "A", "in which": "the guest moves 2.69 Å", "top, eV": 0.48}]}, "run_times": ["r²SCAN relaxation of the perfect supercell, in our DFT code (108 atoms): 19 s on 16 vCPUs (AMD EPYC).", "r²SCAN single points at the full cutoff, on the fine mesh with a search for lower electronic states, and on the coarse mesh, in our DFT code, 8 runs (107 to 108 atoms): 16 to 22 s each on one H100.", "single points in PBEsol, RPBE, optB86b-vdW, in our DFT code, 4 runs (107 to 108 atoms): 7 to 20 s each on one H100.", "relaxations of a reference crystal or molecule in each functional, in our DFT code, 4 runs (1 to 8 atoms): 5 to 217 s each on 8 vCPUs (AMD EPYC, Intel Xeon).", "a search for forms and paths with the learned potential PET-MAD-S 1.6, which only proposes structures (107 atoms): 334 s on 8 vCPUs (AMD EPYC).", "a stretch of the search for the lowest path, which is many r²SCAN relaxations and elastic bands, in our DFT code (107 atoms): 36 s on one H100.", "a search for single sites' forms with the learned potential PET-MAD-S 1.6, which only proposes structures, 2 runs (107 to 108 atoms): 76 to 176 s each on 4 vCPUs (AMD EPYC).", "r²SCAN relaxations of one site, in our DFT code, 2 runs (107 to 108 atoms): 16 to 30 s each on 8 vCPUs (AMD EPYC, AMD EPYC 9755)."]}